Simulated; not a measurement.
{"formula": "KMgScS3", "space_group": "P2_1/m", "property": "effective masses", "method": {"name": "r²SCAN+rVV10 without spin–orbit coupling or phonons, as the bare bands' conductivity masses, averaged over each edge's carriers at 300 K", "program": "The DFT code and BoltzTraP2 26.3.1", "known_error": "In our tests against HSE06 with spin–orbit coupling, r²SCAN's mean masses were 8% off for the electrons of 12 semiconductors and 13% off for the holes of nine, which were mostly too light."}, "notes": ["A carrier's mass is the harmonic mean over directions.", "The distance to the next band is the least at one k-point, among the states within 0.1 eV of the edge.", "The remaining notes are on the crystal's structure and ground state.", "The gap in r²SCAN+rVV10 is typically 20 to 30% too narrow, by our tests."], "values": {"electron_mass_mₑ": 1.0, "electron_masses_by_direction_mₑ": {"along b": 0.48, "along a": 1.3, "normal to the ab plane": 16}, "electron_density_of_states_mass_mₑ": 1.6, "effective_density_of_conduction_states_at_300_K_per_cm3": 5e+19, "conduction_bottom_at": "Γ", "distance_to_the_next_conduction_band_eV": 0.33, "hole_mass_mₑ": 1.5, "hole_masses_by_direction_mₑ": {"at 4° from the normal to the bc plane": 0.77, "along b": 2.2, "at 4° from c": 3.7}, "hole_density_of_states_mass_mₑ": 1.7, "effective_density_of_valence_states_at_300_K_per_cm3": 5.5e+19, "valence_top_at": "Γ", "distance_to_the_next_valence_band_eV": 0.19}, "structure": {"cell": {"a": 8.344, "b": 3.911, "c": 9.393, "beta": 108.13}, "sites": [["K", "2e", 0.2176, 0.25, 0.2366], ["Mg", "2e", 0.09, 0.25, 0.6151], ["Sc", "2e", 0.6667, 0.25, 0.1246], ["S", "2e", 0.1223, 0.25, 0.8736], ["S", "2e", 0.5284, 0.25, 0.8487], ["S", "2e", 0.7883, 0.25, 0.4558]], "relaxed_in": "r²SCAN+rVV10", "starting_structure": "a calculated one from the Open Quantum Materials Database"}, "ground_state": {"method": "r²SCAN+rVV10", "program": "dft", "energy_above_hull_meV_per_atom": 108, "magnetic_order": "none"}, "run_times": {"this_property": ["r²SCAN+rVV10 single point with band energies, 6 runs (12 atoms, 36 k-points): from 6 s (bands at 50 k-points) to 20 s (bands at 279 k-points) on 16 vCPUs, summing to 75 s.", "BoltzTraP2, band interpolation and Boltzmann transport (12 atoms, 6 bands, 612 irreducible k-points): 22 s on 4 vCPUs (AMD EPYC).", "Together these used 21 vCPU-minutes."]}}